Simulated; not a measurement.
{"material": "amorphous Sn₆₉Zn₃₁ oxide", "family": "amorphous oxide semiconductors", "design": {"base": "Sn", "second": "Zn", "second_percent": 31, "third": null, "third_percent": 0, "fourth": null, "fourth_percent": 0}, "nominal_atomic_percent": {"O": 62.83, "Sn": 25.65, "Zn": 11.52}, "method": "One cell of this glass, which learned potentials quenched from the melt and DFT then relaxed. One cell's values scatter about the glass's. Springs kept the hot anions from pairing. So fast a quench leaves more disorder than a real glass has, and the composition may really crystallise or unmix. VASP then calculated the cells in r²SCAN+rVV10 at one k-point, without spin. A cell counts as relaxed if no force is over 0.15 eV/Å. A learned potential proposes how the ions follow a strain or a field, and directions in which it slides are pinned. That can leave one cell's modulus a fifth too high. The moduli are Voigt's averages, an upper bound. Neighbours are counted within 1.32 times the cation's usual distance to its three nearest anions, and their means are over the cations. The mean bond length averages each kind of bond's median. The formation energy is from the elements' crystals and molecules, whose runs had their own cutoff and k-meshes, with no correction. The electrons' responses are plain r²SCAN's. ε∞ is from our DFT code, by perturbation theory on a 3×3×3 mesh, with the cells as VASP had relaxed them. The ions' part of κ is VASP's, with Born charges from a finite field at one k-point. The spectrum is VASP's, of independent electrons on a 3×3×3 mesh, with the empty bands raised by HSE06's shift. Tauc's line is fitted where α is 30,000 to 200,000 per cm, and no gap is given where it ends well below the cells' lowest transitions. The index is at 633 nm, from our DFT code's ε∞, with that spectrum's dispersion.", "check_against_measurements": {"summary": "Against measurements on dense films and bulk glasses of oxides and oxynitrides, this method's mean error, and its root-mean-square error in a change, were: density 1% low and 5% (45 cases); Young's modulus 18% low and 21% (29 cases); index 1% high and 3% (34 cases); dielectric constant κ 3% low and 37% (76 cases); Tauc gap 13% low and 23% (31 cases, and 1 with no value). Over amorphous materials of all sorts, they were 1% high and 2% for 50 bond lengths, and 1% high and 13% for 53 coordination numbers. No formation energy or thermal conductivity was compared. Those cases had ε∞ from VASP's finite field at one k-point, so the index and κ with our DFT code's ε∞ haven't been compared with measurements.", "properties": {"density": {"bar": "met", "least_change_taken_as_resolved": "12%"}, "Young's modulus": {"bar": "missed, with an error in a change of 21% (23% among films), against a bar of 11% and 64% for predicting no change", "least_change_taken_as_resolved": "26%"}, "refractive index": {"bar": "missed, with an error in a change of 4.1% among films, against a bar of 3.5% and 19% for predicting no change", "least_change_taken_as_resolved": "7%"}, "dielectric constant κ": {"bar": "missed, with an error in a change of 37% (45% among films), against a bar of 15% and 90% for predicting no change", "least_change_taken_as_resolved": "57%"}, "mean bond length": {"bar": "missed, with an error in a change of 2.7% among films, against a bar of 2% and 22% for predicting no change", "least_change_taken_as_resolved": "4%"}, "mean coordination number": {"bar": "missed, with an error in a change of 13% (15% among films), against a bar of 10% and 69% for predicting no change", "least_change_taken_as_resolved": "17%"}}}, "atoms_in_the_cell": {"O": 64, "Sn": 26, "Zn": 12}, "density_g_per_cm3": 6.196, "youngs_modulus_gpa": 105.437, "mean_coordination": 5.289, "mean_bond_length_angstrom": 2.036, "formation_energy_ev_per_atom": -1.703, "static_dielectric_constant": 14.015, "refractive_index": 2.118, "tauc_gap_ev": 2.269, "bulk_modulus_gpa": 101.858, "shear_modulus_gpa": 39.713, "electronic_dielectric_constant": 4.228, "hse06_gap_between_levels_at_gamma_ev": 2.0, "failures": [], "structure_from_the_learned_potential": {"cubic_cell_side_angstrom": 10.964, "positions_angstrom": {"O": [[6.983, 10.152, 1.295], [1.435, 2.751, 5.182], [0.163, 10.564, 1.412], [0.564, 3.071, 2.535], [1.363, 5.365, 4.352], [10.126, 2.095, 7.634], [10.594, 5.737, 9.421], [8.866, 7.043, 7.413], [5.806, 7.509, 0.619], [10.325, 9.949, 8.112], [0.405, 7.379, 6.014], [6.789, 3.377, 4.225], [2.478, 7.029, 1.029], [5.172, 4.706, 8.354], [8.815, 4.125, 8.44], [4.254, 8.352, 9.439], [1.521, 8.755, 8.454], [9.414, 10.512, 10.299], [5.099, 1.062, 1.108], [9.576, 6.136, 4.171], [9.322, 0.182, 3.26], [2.197, 10.818, 10.085], [8.416, 4.71, 5.911], [10.842, 10.464, 5.445], [9.988, 3.268, 10.801], [6.493, 8.868, 3.565], [4.306, 9.814, 4.273], [4.199, 1.594, 3.545], [0.21, 8.147, 10.827], [6.373, 3.594, 1.304], [9.375, 2.107, 5.19], [0.865, 8.467, 3.371], [6.556, 2.39, 6.863], [5.032, 8.587, 6.84], [2.494, 6.32, 9.064], [6.651, 0.855, 3.962], [2.569, 3.452, 7.94], [4.609, 0.731, 8.723], [2.535, 1.899, 1.302], [9.101, 8.66, 1.851], [1.88, 0.641, 7.058], [4.614, 0.676, 6.139], [6.15, 6.302, 5.229], [8.892, 3.924, 2.927], [3.48, 3.96, 2.667], [7.075, 2.059, 9.784], [4.015, 9.703, 1.583], [3.973, 2.711, 10.039], [10.956, 5.957, 1.487], [2.517, 8.831, 5.986], [8.334, 1.644, 1.428], [0.303, 4.599, 6.991], [6.545, 10.08, 9.323], [7.992, 7.938, 9.674], [0.938, 2.031, 9.569], [1.799, 0.494, 3.92], [3.685, 7.039, 3.756], [3.144, 6.234, 6.415], [1.599, 4.365, 10.487], [4.14, 3.772, 5.584], [7.107, 6.21, 2.467], [4.286, 4.98, 0.362], [7.705, 5.201, 10.628], [7.57, 10.322, 6.959]], "Sn": [[0.228, 10.368, 3.443], [2.32, 2.37, 3.314], [0.225, 1.341, 6.105], [1.936, 7.346, 4.706], [9.029, 10.668, 1.285], [5.362, 10.714, 2.775], [10.857, 3.676, 8.965], [8.453, 9.678, 8.634], [8.271, 1.989, 3.452], [9.997, 6.005, 6.19], [7.211, 8.136, 1.893], [2.687, 1.423, 8.771], [1.117, 6.34, 10.668], [2.22, 4.354, 6.15], [8.449, 2.93, 6.833], [10.723, 4.809, 3.053], [0.469, 9.851, 9.85], [5.138, 8.055, 4.789], [4.438, 2.976, 1.116], [3.457, 4.611, 9.466], [7.606, 5.228, 4.097], [8.02, 3.206, 0.138], [8.65, 6.096, 9.146], [5.648, 10.522, 7.435], [3.165, 7.868, 7.834], [5.372, 2.202, 5.081]], "Zn": [[2.98, 0.095, 0.856], [6.081, 8.175, 9.756], [0.531, 9.155, 6.784], [5.106, 5.254, 6.496], [0.85, 2.708, 0.546], [3.005, 10.716, 5.418], [3.859, 8.195, 0.423], [6.137, 5.532, 0.807], [5.676, 2.767, 8.649], [10.853, 7.875, 1.794], [6.135, 0.504, 10.586], [3.324, 5.784, 2.178]]}}, "structure_relaxed_by_dft": {"cubic_cell_side_angstrom": 10.947, "positions_angstrom": {"O": [[6.975, 10.131, 1.295], [1.423, 2.744, 5.181], [0.194, 10.557, 1.414], [0.547, 3.065, 2.545], [1.36, 5.351, 4.333], [10.111, 2.079, 7.631], [10.578, 5.73, 9.386], [8.837, 7.04, 7.393], [5.791, 7.502, 0.636], [10.305, 9.961, 8.084], [0.415, 7.362, 6.013], [6.765, 3.373, 4.208], [2.46, 7.025, 1.023], [5.16, 4.703, 8.346], [8.794, 4.118, 8.43], [4.254, 8.323, 9.413], [1.528, 8.757, 8.436], [9.406, 10.51, 10.282], [5.107, 1.071, 1.119], [9.558, 6.14, 4.162], [9.314, 0.188, 3.253], [2.204, 10.787, 10.078], [8.407, 4.695, 5.901], [10.804, 10.437, 5.44], [9.968, 3.26, 10.786], [6.52, 8.845, 3.578], [4.314, 9.801, 4.25], [4.177, 1.586, 3.552], [0.198, 8.139, 10.787], [6.363, 3.585, 1.303], [9.363, 2.11, 5.182], [0.866, 8.447, 3.372], [6.548, 2.376, 6.844], [5.042, 8.576, 6.824], [2.485, 6.309, 9.042], [6.641, 0.852, 3.95], [2.551, 3.437, 7.934], [4.616, 0.723, 8.72], [2.521, 1.897, 1.312], [9.106, 8.659, 1.858], [1.874, 0.641, 7.054], [4.603, 0.673, 6.133], [6.146, 6.287, 5.212], [8.881, 3.914, 2.926], [3.471, 3.956, 2.675], [7.076, 2.051, 9.753], [4.0, 9.687, 1.579], [3.963, 2.7, 10.028], [10.921, 5.947, 1.464], [2.527, 8.818, 5.97], [8.326, 1.644, 1.425], [0.298, 4.586, 6.973], [6.541, 10.055, 9.304], [8.009, 7.93, 9.682], [0.928, 2.002, 9.565], [1.777, 0.497, 3.918], [3.693, 7.03, 3.74], [3.138, 6.22, 6.399], [1.589, 4.352, 10.474], [4.127, 3.759, 5.584], [7.125, 6.198, 2.457], [4.273, 4.972, 0.367], [7.702, 5.202, 10.624], [7.581, 10.342, 6.941]], "Sn": [[0.217, 10.34, 3.446], [2.307, 2.375, 3.316], [0.221, 1.332, 6.095], [1.942, 7.33, 4.694], [9.017, 10.659, 1.279], [5.359, 10.702, 2.752], [10.847, 3.661, 8.957], [8.443, 9.665, 8.621], [8.26, 1.985, 3.449], [9.979, 5.999, 6.178], [7.218, 8.125, 1.893], [2.686, 1.414, 8.769], [1.107, 6.332, 10.641], [2.215, 4.345, 6.144], [8.439, 2.92, 6.831], [10.702, 4.814, 3.04], [0.469, 9.846, 9.818], [5.144, 8.048, 4.779], [4.427, 2.968, 1.125], [3.445, 4.6, 9.459], [7.594, 5.214, 4.09], [8.005, 3.201, 0.137], [8.638, 6.086, 9.129], [5.652, 10.504, 7.414], [3.155, 7.851, 7.812], [5.362, 2.196, 5.071]], "Zn": [[2.889, 0.072, 0.911], [6.083, 8.165, 9.765], [0.526, 9.141, 6.77], [5.107, 5.243, 6.48], [0.83, 2.689, 0.56], [3.0, 10.71, 5.398], [3.842, 8.191, 0.407], [6.128, 5.527, 0.807], [5.672, 2.769, 8.633], [10.856, 7.871, 1.777], [6.074, 0.514, 10.538], [3.329, 5.783, 2.172]]}}, "run_times": ["r²SCAN response to a field in our DFT code, 4 runs (100 to 102 atoms): 31 to 37 s each on one H100."]}